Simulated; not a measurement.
{"formula": "SrO", "space_group": "Fm-3m", "property": "the elastic constants, and the bulk, shear and Young's moduli", "method": {"name": "small strains, starting from the crystal as relaxed in PBEsol", "program": "our DFT code", "run_in": "PBEsol", "as_run": ["Our DFT code strained the relaxed crystal, in PBEsol."], "in_general": "The cell is strained slightly along each independent direction, its atoms are relaxed, and the elastic constants are read from the stresses, in the ground state's own method and magnetic order. The moduli are Hill's means for a dense polycrystal at 0 K. They say how a perfect crystal gives at first, and nothing of when it yields or breaks. Our DFT code, VASP or ABINIT gives the forces and stresses, and our own scripts fit the constants to them. Outside our DFT code they also relax the atoms, and they correct VASP's stress for its cutoff."}, "notes": ["Our DFT code strained the relaxed crystal, in PBEsol."], "values": {"bulk_modulus_in_GPa": 94, "shear_modulus_in_GPa": 60, "Young's_modulus_in_GPa": 148}, "structure": {"cell": {"a": 5.122}, "sites": [["Sr", "4a", 0, 0, 0], ["O", "4b", 0.5, 0.5, 0.5]], "relaxed_in": "PBEsol", "starting_structure": "a measured one from the Crystallography Open Database"}, "notes_on_the_results": {"notes": ["Elastic constants in GPa (atoms relaxed under strains of about 1%): C₁₁ = 184, C₁₂ = 48.9, C₄₄ = 54.8.", "A polycrystal, by Hill's mean: bulk modulus 94.0 GPa, shear modulus 59.6 GPa, Young's modulus 148 GPa, Poisson's ratio 0.24."]}, "run_times": {"this_calculation": ["Our DFT code, PBEsol relaxation in a fixed cell for the elastic constants, 2 runs (2 atoms, 8×8×8 k-mesh, 1 step): 2 s each on 4 vCPUs (Intel Xeon)."]}}